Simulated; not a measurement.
{"formula": "NiCo(TeO3)2", "space_group": "C2", "property": "lattice thermal conductivity", "of": {"temperature_K": 300}, "method": {"name": "the phonons' Boltzmann equation with three-phonon, four-phonon and isotope scattering but none by spins, and wave-like tunnelling between branches, on forces from r²SCAN+U", "program": "The DFT code, phono3py 4.13 and FourPhonon 1.3, with our own scripts for the force constants", "known_error": "In our test of r²SCAN near 300 K on 44 crystals that are bonded in three dimensions, it lay typically 13% above single crystals' measured values and 50% above polycrystals', and one in ten was off by a factor of 2. None of those was a metal or a magnet, or held hydrogen."}, "notes": ["The crystal is taken as perfectly ordered, and any mixing of its elements on one kind of site, as in a solid solution, would usually lower the conductivity, and greatly if their masses differ widely.", "The conductivity is a mean over directions, for the perfect lattice as it is at 0 K, whether or not that survives to this temperature.", "The force constants were fitted to the forces in 142 randomly displaced supercells, with Born charges found by perturbation theory with PBEsol+U, on the crystal as relaxed in that, with a U of 3.32 eV on Co and 6.2 eV on Ni.", "The forces are those of the ferrimagnetic state that was calculated, at 0 K. Heat that the spins carry is left out, and so is their scattering of phonons. That scattering would lower the lattice's part, above all where the spins are disordered. In our test at 300 K, MnF₂, MnO and MnTe, and NiO and Fe₂O₃ with a U, came out at 0.7 to 1.4 times their measured conductivities, but Cr₂O₃ at 3.4 times.", "The strongest bonds set the cubic forces' share, which says little of a loosely held atom.", "The carriers' medians are weighted by the heat that each mode carries, and that of the free path needn't be the product of the other two. These medians follow whichever modes still carry the heat, so more scattering can raise them.", "The carriers' speed along a direction is only its part that way, and the figures that name no direction are of the mean.", "Branches are counted from the lowest at each wavevector.", "The phonons' mesh has 810 wavevectors, and a listed mode's share of the heat is that of all its equivalent wavevectors together. The modes nearest Γ also stand for the longer waves that the mesh misses, so their shares, and those of the lowest frequencies, depend on the mesh.", "Tunnelling between branches is in the conductivity, and is left out of the shares of the heat and of the medians.", "An element's sites are numbered in the order in which the structure lists them.", "The heat capacity and the diffusivity too are the vibrations' alone.", "Wavevectors q are in the reciprocal axes of the conventional cell.", "The values leave out spin–orbit coupling.", "The remaining notes are on the crystal's structure and ground state.", "In our tests on oxides, the gap in r²SCAN with a U missed measured ones by 0.5 eV on average, and was about as often too wide as too narrow.", "r²SCAN+U can choose the wrong magnetic order, or give one to a crystal that really has none."], "structure": {"cell": {"a": 9.413, "b": 6.586, "c": 5.826, "beta": 127.56}, "sites": [["Ni", "2a", 0, 0, 0], ["Co", "2b", 0, 0.5864, 0.5], ["Te", "4c", 0.2329, 0.1677, 0.7704], ["O", "4c", 0.0406, 0.2022, 0.7845], ["O", "4c", 0.071, 0.7484, 0.839], ["O", "4c", 0.2325, 0.443, 0.6734]], "relaxed_in": "r²SCAN+U (U = 2.4 eV on Ni and 2.3 eV on Co)", "starting_structure": "a calculated one from the Alexandria database"}, "values": {"conductivity_W_per_m_K": 2.7, "conductivity_by_axis_W_per_m_K": {"a": 3.4, "b": 1.6, "c": 2.7}, "principal_conductivities_W_per_m_K": [1.6, 2.7, 3.8], "isotopically_pure_conductivity_W_per_m_K": 2.7, "conductivity_in_100_nm_grains_W_per_m_K": 2.0, "conductivity_by_axis_within_one_100_nm_grain_W_per_m_K": {"a": 2.5, "b": 1.2, "c": 2.0}, "frequency_below_which_heat_is_carried_in_100_nm_grains_cm-1": {"50%": 54, "90%": 237}, "percent_of_heat_by_the_lowest_three_branches_in_100_nm_grains": 70, "lattice_thermal_diffusivity_mm2_per_s": 1.2, "isochoric_heat_capacity_MJ_per_m3_K": 2.27, "heat_carriers": {"median_free_path_nm": 22, "median_speed_km_per_s": 2.2, "median_lifetime_ps": 9.2, "percent_of_heat_capacity_that_carries_half_the_heat": 0.82}, "heat_carriers_along_the_best_direction": {"median_speed_km_per_s": 1.8, "median_lifetime_ps": 7.9, "percent_of_heat_capacity_that_carries_half_the_heat": 0.63}, "heat_carriers_along_the_worst_direction": {"median_speed_km_per_s": 1.5, "median_lifetime_ps": 9.4, "percent_of_heat_capacity_that_carries_half_the_heat": 0.39}, "frequency_below_which_heat_is_carried_cm-1": {"50%": 42, "90%": 166}, "percent_of_heat_by_frequency_cm-1": {"0 to 50": 57, "50 to 100": 27, "100 to 150": 5, "150 to 200": 2, "200 to 250": 2, "250 to 300": 1, "300 to 350": 2, "over 350": 5}, "percent_of_heat_by_branch": {"1": 22, "2": 31, "3": 25, "4": 5, "5": 3, "6": 1, "7 to 30": 13}, "modes_that_carry_the_most_heat": [{"branch": 3, "at": "q = (1/5, 0, −1/9)", "equivalent_wavevectors": 2, "frequency_cm-1": 34, "speed_km_per_s": 4.3, "lifetime_ps": 33, "percent_of_heat": 3.5}, {"branch": 3, "at": "q = (1/5, 1/9, −1/9)", "equivalent_wavevectors": 4, "frequency_cm-1": 40, "speed_km_per_s": 3.9, "lifetime_ps": 21, "percent_of_heat": 3.0}, {"branch": 3, "at": "q = (0, 1/9, 0)", "equivalent_wavevectors": 2, "frequency_cm-1": 18, "speed_km_per_s": 3.3, "lifetime_ps": 58, "percent_of_heat": 2.5}, {"branch": 2, "at": "q = (1/5, 0, 0)", "equivalent_wavevectors": 2, "frequency_cm-1": 25, "speed_km_per_s": 2.6, "lifetime_ps": 58, "percent_of_heat": 2.4}, {"branch": 1, "at": "q = (1/5, 0, 0)", "equivalent_wavevectors": 2, "frequency_cm-1": 24, "speed_km_per_s": 2.7, "lifetime_ps": 54, "percent_of_heat": 2.4}, {"branch": 2, "at": "q = (1/5, 0, −1/9)", "equivalent_wavevectors": 2, "frequency_cm-1": 17, "speed_km_per_s": 2.3, "lifetime_ps": 75, "percent_of_heat": 2.3}, {"branch": 2, "at": "q = (0, 1/9, 1/9)", "equivalent_wavevectors": 4, "frequency_cm-1": 24, "speed_km_per_s": 2.5, "lifetime_ps": 32, "percent_of_heat": 1.9}, {"branch": 1, "at": "q = (0, 0, 1/9)", "equivalent_wavevectors": 2, "frequency_cm-1": 19, "speed_km_per_s": 2.3, "lifetime_ps": 55, "percent_of_heat": 1.8}], "heat_capacity_weighted_anharmonic_linewidth_percent_of_frequency": 3.0, "cubic_forces_at_classical_thermal_displacements_percent_of_harmonic": 16, "four_phonon_percent_of_heat_carrying_phonons_scattering": 12, "tunnelling_percent_of_conductivity": 8}, "ground_state": {"method": "r²SCAN+U", "program": "dft", "energy_above_hull_meV_per_atom": 46, "magnetic_order": "ferrimagnetic"}, "notes_on_the_results": {"notes": ["The direction of the lowest principal value lies along b.", "The conductivity would be 13% higher without four-phonon scattering, and 2% lower in the relaxation-time approximation.", "Our own correction for the longest sound waves, which phono3py's mesh samples poorly, gives 14% of the conductivity.", "The grains' walls are taken to scatter every phonon. The conductivity in grains includes 0.22 W/(m K) of tunnelling, which was calculated again with the walls' scattering added to the modes' widths. The values by axis within one grain include tunnelling.", "Tunnelling isn't calculated again for the mean values without four-phonon scattering and with one isotope of each element, but is held at 0.22 W/(m K).", "By the fitted force constants, the lowest optical mode at Γ is 85 cm⁻¹, with 62% of its kinetic energy on Te, 18% on O (12% on O1) and 13% on Co; and the lowest mode of the waves that double the cell, at q = (1/2, 1/2, 0), is 46 cm⁻¹, with 55% of its kinetic energy on Te, 18% on O, 17% on Co and 11% on Ni. A mode can be low because its atoms are heavy, so these shares needn't show which atom is held most loosely.", "A separate calculation of its harmonic spectrum, by frozen waves, found no imaginary mode at its own wavevectors."]}, "run_times": {"this_property": ["Drawing of randomly displaced supercells: 2 s on 4 vCPUs (Intel Xeon).", "r²SCAN+U single point, 128 runs (spin-polarised): from 10 s (50 atoms, 4 k-points) to 80 s (50 atoms, 12 k-points) on 16 vCPUs, summing to 69 min.", "r²SCAN+U single point, 18 runs (30 atoms, spin-polarised): from 25 s (6 k-points) to 1.7 min (9 k-points) on 4 vCPUs (Intel Xeon), summing to 15 min.", "PBEsol+U single point, 5 runs (10 atoms, spin-polarised): from 9 s (48 k-points, light settings) to 42 s (294 k-points) on 4 vCPUs (Intel Xeon), summing to 87 s.", "PBEsol+U search for the lowest filling of the orbitals, 2 runs (10 atoms, 3×3×3 k-mesh, spin-polarised, light settings): 11 to 28 s each on 4 vCPUs (Intel Xeon).", "PBEsol+U relaxation (10 atoms, 4×4×4 k-mesh, spin-polarised, 8 steps): 35 s on 4 vCPUs (Intel Xeon).", "PBEsol+U single point with band energies, 2 runs (10 atoms, 294 k-points, spin-polarised): 16 s (bands at 43 k-points) and 28 s (bands at 136 k-points) on 16 vCPUs (Intel Xeon).", "PBEsol+U single point with band energies (10 atoms, 294 k-points, bands at 15 k-points, spin-polarised): 28 s on 4 vCPUs (Intel Xeon).", "PBEsol+U DFPT permittivity and Born charges with their ground state (10 atoms, 96 k-points, further k-points of its own for the field's response, spin-polarised): 51 s on 16 vCPUs (Intel Xeon).", "phono3py and FourPhonon, phonon Boltzmann transport with three-phonon scattering and randomly sampled four-phonon processes, after a fit of force constants to given forces (10 atoms, 810 three-phonon q-points): 5.5 min on 16 vCPUs (AMD EPYC).", "Together these used 21 vCPU-hours."]}}